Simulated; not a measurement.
{"step": "Ir(EtCp)(cod)* → Ir(cyclo[CCH2CH2CHCHCH2CH2CH])(EtCp)* + H*", "covered_by": "CO*, 6 in the cell, or 3.7 a nm²", "abbreviations": {"EtCp": "ethylcyclopentadienyl, C7H9", "cod": "1,5-cyclooctadiene, C8H12"}, "face": "Ir(111)", "about": "Part of a network of reactions for the thermal atomic layer deposition of Ir on itself. The slab was cut from the crystal at rev-vdW-DF2's lattice (a = 3.859 Å), and is 11.1 Å thick, with its lowest 67% of atoms held. In rev-vdW-DF2's tests of this slab with Cl, CO and an adatom, a finer k-mesh than the energies' moved an energy of adsorption by up to 0.02 eV (1.0%), a wider cell (where the site was the same) by 0.05 eV (2.3%), and more held layers by 0.06 eV (2.9%), where the percentages are of those energies' mean size.", "method": "Plane-wave PAW DFT in our DFT code. rev-vdW-DF2 made the structures and vibrations, from starts that learned potentials proposed, and r²SCAN+rVV10, optB88-vdW and RPBE are single points on those structures. optB88-vdW is close kin to rev-vdW-DF2, so their agreement shows little. RPBE has no dispersion, so it binds large fragments too weakly, to the slab and to each other. A star marks what is adsorbed. Energies are electronic, with no zero-point energy unless they say so. PET-MAD ran with D3 dispersion. The slab is Ir150, with its lowest 100 atoms held, in a cell of 1.61 nm² by 30 Å, with a dipole correction. Its k-mesh is 2×2 shifted for structures and 3×3 shifted for energies, which are extrapolated from a Gaussian smearing of 0.2 eV. Each energy had a search for lower electronic states. rev-vdW-DF2's also tested for a magnet, and the other methods have spin only where it found one. In a bond or a structure the slab's atoms are marked (s) and the layer's (l), and z is from the slab's highest atom under the layer alone. Atoms count as bonded within 1.22 times the sum of their covalent radii plus 0.1 Å, and hollows of different stacking aren't told apart. Wavenumbers are with the slab held still, so by the reduced mass the stretch of a bond to one of its atoms is too low, by up to about half where that atom is much the lighter. The layer is held still too, so the stretch of a heavy atom's bond to one of its light atoms can be several times too low. The layer's copies are spectators, and whatever the equation names is added to them. Every structure has that same count, which stay whole on the slab but are arranged anew, and its energy is taken against the layer alone, as its own search arranged it, which needn't be the lowest way. What is added can squeeze the spectators into the rest of a small cell, which can cost more than on a wide face at this coverage. Only a metal atom that is added, bare or in a complex, may bond to spectators, and not if one of its ligands is their like. Any other bond to one counts as another species, and so as another step. Whether such a layer would form, or last at a process's temperature, isn't tested here. Each reactant and product is at its lowest found, in a cell of its own with the whole layer. But Ir(EtCp)(cod)* was sought by landing the free molecule, so a lower form may lie behind a barrier. A path may pass through such a form, and the values still count from the given one.", "the_layer_alone_in_rev-vdW-DF2": {"copies_by_their_bonds": {"C to 1 Ir": 6}}, "search": "The learned potential PET-MAD began 18 scans and 40 guesses with the bonds half made, tried tops in 64 further arrangements of the spectators, and refined the lowest. DFT tried 3 of its lowest paths, and a lower one may exist. Moves between sites, of the spectators too, are taken to be faster than the step.", "known_errors": ["Against 15 barriers of small molecules on Ru, Rh, Ir and NiAl, derived from measurements (three are those of functionals that match molecular beams, one of them RPBE), the mean absolute error was 0.41 eV (46% of the mean size) in rev-vdW-DF2, 0.50 (55%) in r²SCAN+rVV10, 0.35 (39%) in optB88-vdW and 0.16 (18%) in RPBE. On average rev-vdW-DF2 put the 7 from the gas 0.56 eV (77%) too low, the 5 splittings on the surface 0.29 eV (31%) too low and the 3 recombinations 0.28 eV (22%) too high. In rev-vdW-DF2, 29 differences between them of over 0.2 eV (0.87 on average) were 58% off, and 86% had the right sign. So rev-vdW-DF2 missed our pass mark (0.2 eV and 25%, with differences under 50% off and 85% right in sign). RPBE met it. Trends between faces are barely tested. No measured case had a halogen, a precursor or a large ligand, or was on Mo or a silicide.", "In all 26 whole reactions that were checked against tabulated enthalpies (of metal halides, carbonyls and RuO₄), all four methods put the way from the gaseous precursor to the film too far uphill, by a mean 1.6 to 1.9 eV a molecule (47% to 57% of the mean size). Their spread doesn't show this error, and how it's shared among the steps is unknown.", "That check is of clean faces. Among spectators only two values were checked, water's binding among O on Ru and CO's barrier to burning among O on Rh (with 0.44 of a layer, against the measured 0.5), and the mean absolute error was 0.18 eV (20% of the mean size) in rev-vdW-DF2, 0.33 (37%) in r²SCAN+rVV10, 0.18 (21%) in optB88-vdW and 0.27 (30%) in RPBE. These are too few for a pass.", "A lower arrangement may exist. A fragment that is no step's reactant has seldom had such a start.", "Of 161 random states and tops on covered faces, a search twice as long from another seed found one lower by over 0.1 eV for 29 (18%), by 1.12 eV at most, and only a higher one for 25. It found one for 1 of the 2 that had none.", "In 14 random cases with no spin in the narrower cells, VASP's r²SCAN+rVV10 gave the saddles' heights over their two ends within 0.008 eV of this program's on average (1.0% of their mean size), and 0.04 eV at worst."], "outcome": "The top is a saddle that was converged on DFT's forces, with a negative curvature along its mode. DFT relaxations from its two sides gave the structures before and after it. Those could stop at 0.05 eV/Å, so either may be a shelf and no true minimum.", "top_above_the_reactants_eV": {"covered": {"rev-vdW-DF2": 0.52, "r²SCAN+rVV10": 0.49, "optB88-vdW": 0.65, "RPBE": 0.72, "range": "0.23 eV, 39% of their mean size (0.16 eV without RPBE)"}, "clean": {"rev-vdW-DF2": 0.51, "r²SCAN+rVV10": 0.4, "optB88-vdW": 0.58, "RPBE": 1.08}}, "top_above_the_free_molecule_eV": {"covered": {"rev-vdW-DF2": -0.88, "r²SCAN+rVV10": -1.32, "optB88-vdW": -1.03, "RPBE": 1.6, "range": "2.92 eV, 242% of their mean size (0.44 eV without RPBE)", "signs": "differ, but only by RPBE's"}, "clean": {"rev-vdW-DF2": -0.83, "r²SCAN+rVV10": -1.25, "optB88-vdW": -0.88, "RPBE": 1.32}}, "rise_of_the_top_from_the_clean_face_eV": {"rev-vdW-DF2": -0.05, "r²SCAN+rVV10": -0.07, "optB88-vdW": -0.14, "RPBE": 0.28, "range": "0.42 eV, 311% of their mean size (0.09 eV without RPBE)", "signs": "differ, but only by RPBE's"}, "rates": {"about": "By transition-state theory, at kT/h over the highest in free energy of the top and the two sides, with no tunnelling, diffusion or count of equivalent paths. Where two fragments meet, a constant is per site, and is to be multiplied by both coverages. The adsorbate's atoms vibrate harmonically on a rigid slab, with imaginary modes and those under 50 cm⁻¹ raised to that, which understates the entropy of what is loosely bound. They leave out the layer's own vibrations and the entropy of its arrangements. The products apart have no energy here, so no rise to them is counted.", "°C": [200, 300, 400], "forward": {"rev-vdW-DF2_zero_point_change_to_the_top_eV": -0.17, "rev-vdW-DF2_prefactor_over_the_top_at_300_°C_per_s": "5.5e+12", "log10_rate_constant_per_s": {"rev-vdW-DF2": [8.9, 9.6, 10.2], "r²SCAN+rVV10": [9.2, 9.9, 10.4], "optB88-vdW": [7.6, 8.5, 9.2], "RPBE": [6.8, 7.9, 8.7], "range": [2.4, 2.0, 1.7], "range_without_RPBE": [1.6, 1.4, 1.2]}}, "from_the_gas": {"about": "Of an ideal gas that is trapped at every collision, and then either leaves or takes this step, on 15 sites a nm². It assumes a free way to where the path begins, which may be a ready hole in the layer, so the real chance may be orders of magnitude lower.", "collisions_per_site_and_s_at_10_Pa": [4100.0, 3700.0, 3400.0], "log10_chance_per_collision_if_the_way_in_is_free": {"rev-vdW-DF2": [0.0, 0.0, 0.0], "r²SCAN+rVV10": [0.0, 0.0, 0.0], "optB88-vdW": [0.0, 0.0, 0.0], "RPBE": [-21.1, -18.3, -16.2], "range": [21.1, 18.3, 16.2], "range_without_RPBE": [0.0, 0.0, 0.0]}}}, "in_rev-vdW-DF2": {"apart": {"Ir(EtCp)(cod)*": "no bond to the slab"}, "along_the_path": {"before": {"eV_against_the_top_on_the_structures_mesh": -0.47, "parting_C20–H21_Å": 1.14, "bonded": "no bond to the slab"}, "top": {"eV_against_the_top_on_the_structures_mesh": 0.0, "parting_C20–H21_Å": 1.69, "bonded": "C to 1 Ir; H to 1 Ir"}, "after": {"eV_against_the_top_on_the_structures_mesh": -0.27, "parting_C20–H21_Å": 2.51, "bonded": "C to 1 Ir; H to 3 Ir"}}, "at_the_top": {"bonds_to_the_slab_Å": {"C20–Ir(s)": [2.18], "H21–Ir(s)": [1.66]}, "own_bonds_Å": {"C2–C6": 1.53, "Ir1–C9": 2.25, "C6–C9": 1.5, "Ir1–C10": 2.23, "C9–C10": 1.44, "Ir1–C12": 2.29, "C10–C12": 1.44, "Ir1–C14": 2.29, "C12–C14": 1.42, "Ir1–C16": 2.23, "C9–C16": 1.44, "C14–C16": 1.44, "Ir1–C18": 2.1, "Ir1–C20": 2.18, "C18–C20": 1.45, "C20–C22": 1.51, "C22–H23": 1.15, "C22–C25": 1.54, "Ir1–C28": 2.16, "C25–C28": 1.52, "Ir1–C30": 2.14, "C28–C30": 1.43, "C30–C32": 1.52, "C18–C35": 1.53, "C32–C35": 1.53}, "bader_charge_e": 0.33, "bader_charges_e": {"Ir1": 0.55, "C2": 0.04, "C6": 0.08, "C9": -0.06, "C10": -0.13, "C12": -0.08, "C14": -0.08, "C16": -0.11, "C18": -0.1, "C20": -0.23, "C22": 0.04, "C25": 0.05, "C28": -0.1, "C30": -0.08, "C32": 0.06, "C35": 0.05}, "work_function_eV": {"the_layer_alone": 5.98, "with_it": 4.72}, "wavenumbers_cm-1": "812i 31 35 43 50 69 83 100 111 135 151 164 206 218 238 246 265 284 292 321 334 354 381 402 422 429 447 484 529 561 567 604 626 669 696 769 781 797 800 813 821 832 848 859 873 875 890 893 900 952 973 978 988 992 995 1024 1043 1045 1051 1060 1075 1128 1144 1160 1181 1185 1200 1210 1216 1249 1271 1273 1287 1294 1297 1309 1337 1339 1347 1358 1371 1378 1413 1419 1429 1433 1443 1451 1458 1461 1775 2339 2542 2911 2918 2941 2948 2948 2956 2962 2969 2990 3002 3013 3015 3028 3034 3035 3121 3132 3149", "to_the_nearest_spectators_Å": ["H24–C(l) 2.76", "H8–O(l) 2.76", "H37–C(l) 2.78"], "structure_Å": "Ir1 0.00 0.00 3.81; C2 -2.75 2.25 5.42; H3 -2.79 1.80 6.42; H4 -1.75 2.66 5.26; H5 -3.46 3.09 5.41; C6 -3.10 1.24 4.33; H7 -3.10 1.73 3.34; H8 -4.14 0.88 4.48; C9 -2.21 0.05 4.26; C10 -1.97 -0.74 3.08; H11 -2.40 -0.53 2.09; C12 -1.21 -1.91 3.42; H13 -0.90 -2.70 2.74; C14 -0.92 -1.84 4.81; H15 -0.34 -2.56 5.38; C16 -1.51 -0.63 5.32; H17 -1.46 -0.30 6.36; C18 0.69 1.54 2.56; H19 -0.18 1.89 1.92; C20 1.33 0.33 2.12; H21 0.48 -0.88 1.28; C22 2.70 -0.16 2.55; H23 3.51 0.22 1.83; H24 2.71 -1.25 2.44; C25 3.09 0.22 3.99; H26 3.52 1.23 4.03; H27 3.87 -0.48 4.32; C28 1.87 0.10 4.88; H29 1.91 -0.72 5.60; C30 1.05 1.22 5.22; H31 0.54 1.18 6.19; C32 1.30 2.63 4.73; H33 0.44 3.26 5.03; H34 2.18 3.07 5.24; C35 1.46 2.69 3.21; H36 1.09 3.65 2.82; H37 2.52 2.64 2.91; Ir(s) 1.09 -0.06 -0.02; C(l) 5.09 -2.51 1.82; O(l) -5.90 2.41 3.00; C(l) 3.96 4.76 1.84"}}, "notes": ["Ir(EtCp)(cod)* is bound differently on the clean face (C to 1 Ir), so the two faces' values are of unlike states.", "In RPBE the reactant lies above the free molecule at this structure, so barriers and rates from that state mean little there."], "doubts": ["The barrier to getting through the layer from the gas has no estimate here, and may be what limits this step."], "run_times": ["a search for a fragment's layers with the learned potential PET-MAD (212 atoms): 5,103 s on 16 vCPUs (AMD EPYC).", "anneals by molecular dynamics, and relaxations with a learned potential, and not DFT (162 atoms): 127 s on one shared H100.", "relaxations with a learned potential, and not DFT (162 atoms): 2 s on one shared H100.", "rev-vdW-DF2 relaxation of a slab in our DFT code, 4 runs (162 atoms): 165 to 531 s each on 16 vCPUs (AMD EPYC).", "a run of our DFT code that needed more memory, 3 runs (162 to 199 atoms): 270 to 504 s each on 16 vCPUs (AMD EPYC, Intel Xeon).", "rev-vdW-DF2 single point on a slab in our DFT code, with a search for lower electronic states, 3 runs (162 to 199 atoms): 805 to 2,119 s each on 32 vCPUs (AMD EPYC, Intel Xeon).", "a search for a fragment's poses with the learned potential PET-MAD (187 atoms): 888 s on 16 vCPUs (AMD EPYC).", "a search for a step's saddles with the learned potential PET-MAD, 2 runs (187 to 199 atoms): 1,680 to 1,685 s each on 16 vCPUs (AMD EPYC).", "a search for a fragment's poses among spectators with the learned potential PET-MAD (199 atoms): 847 s on 16 vCPUs (AMD EPYC).", "rev-vdW-DF2 search for a saddle and its ends in our DFT code, with the learned potential PET-MAD choosing the steps (199 atoms): 3,703 s on 16 vCPUs (AMD EPYC).", "r²SCAN+rVV10 single point on a slab in our DFT code, with a search for lower electronic states, 2 runs (162 to 199 atoms): 710 to 1,358 s each on 16 vCPUs (AMD EPYC, Intel Xeon).", "optB88-vdW single point on a slab in our DFT code, with a search for lower electronic states, 2 runs (162 to 199 atoms): 484 to 536 s each on 16 vCPUs (Intel Xeon).", "RPBE single point on a slab in our DFT code, with a search for lower electronic states, 2 runs (162 to 199 atoms): 209 to 264 s each on 16 vCPUs (AMD EPYC).", "rev-vdW-DF2 single point on a slab in our DFT code, with a search for lower electronic states (162 atoms): 112 s on 16 vCPUs (AMD EPYC).", "rev-vdW-DF2 force constants of an adsorbate by finite differences in our DFT code, 7 runs (199 atoms): 1,819 to 4,991 s each on 16 vCPUs (AMD EPYC, Intel Xeon)."]}